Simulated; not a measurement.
{"formula": "Tl3CeSb2Se6", "space_group": "C2/m", "property": "relaxed structure and formation energy", "method": {"name": "r²SCAN+rVV10", "program": "our DFT code", "known_error": "On compounds with a large volume per atom in our tests, it missed measured formation enthalpies by 0.06 eV per atom and volumes by 1.7% on average. Its competing phases and elements may have used any of our builds. Put on one zero, their energies agreed within 0.13 meV per atom in nine of ten, but about one magnetic run in fifty ended in another state."}, "notes": ["A learned potential took the relaxation's first steps, and DFT finished it. No distortion of lower symmetry was looked for, except any that an order of spins or orbitals brings, so the crystal may be unstable against one.", "The values with spin–orbit coupling rest on a further run, with no atom moved and the spins started along c. All the others leave it out. In our tests on six compounds, our DFT code and VASP differed by 0.01 eV per atom on average in the coupling's effect on the formation energy.", "The hull is built from a list of measured and predicted phases of these elements, in the same method. Most of those were relaxed by a learned potential and then loosely by DFT, which in a few left the potential's cell as it was.", "Without spin–orbit coupling, which lowers free atoms of Tl, Pb, Bi and Po, the cohesive energy is too high.", "A label such as Tl1 counts that element's sites, in the structure's order.", "The formation energy is relative to hcp Tl, fcc Ce, rhombohedral Sb and trigonal Se.", "Our list of phases has no other structure of this formula, so none was compared.", "r²SCAN leaves the 4f electron of trivalent Ce at the Fermi level, which can make an insulator a metal. A partly filled 4f shell has several states in r²SCAN, and a calculation can end in one that is up to 0.1 eV per atom above the lowest.", "Its two gaps alone don't show whether spin–orbit coupling has inverted the bands.", "Beside the open 4f shell of trivalent Ce, Eu or Yb, the gap in r²SCAN+rVV10 usually opens at the 4f levels, and was 4 to 8 times too narrow in our tests on five oxides.", "With spin–orbit coupling a gap in r²SCAN+rVV10 is usually too narrow, unless the bands are inverted, so it needn't be nearer the real one than the gap without.", "r²SCAN+rVV10 can choose the wrong magnetic order, or give one to a crystal that really has none.", "The moment on Ce is the spin alone, without the orbital moment, which opposes the spin and is usually larger."], "caution": "Some of these results are doubtful; see the notes after them.", "values": {"formation_energy_eV_per_atom": -0.777, "energy_above_hull_meV_per_atom": 8, "cohesive_energy_eV_per_atom": 3.54, "band_gap_eV": 0.17, "gap_is_direct": false, "least_direct_gap_eV": 0.23, "density_g_per_cm3": 6.97, "volume_Å3_per_atom": 29.18, "magnetic_order": "ferromagnetic", "kind_of_order_is_decided_in_this_method": false, "net_moment_μB_per_formula_unit": 1.0, "formation_energy_with_spin_orbit_eV_per_atom": -0.743, "band_gap_with_spin_orbit_eV": 0.07, "dimensions_of_bonding": 3, "is_polar": false, "nearest_neighbours_Å": {"Sb–Se": 2.87, "Ce–Se": 2.96, "Tl–Se": 3.23}, "neighbours": {"Tl1": "6 Se (2 at 3.23 and 4 at 3.28 Å) [TlSe₆ octahedron, angles 80 to 100°]", "Tl2": "6 Se (2 at 3.24, 2 at 3.28 and 2 at 3.29 Å) [TlSe₆ octahedron, angles 79 to 102°]", "Ce": "6 Se (2 at 2.96 and 4 at 2.98 Å) [CeSe₆ octahedron, angles 86 to 94°]", "Sb": "6 Se (2 at 2.87, 2 at 2.90 and 2 at 2.91 Å) [SbSe₆ octahedron, angles 86 to 92°]", "Se1": "2 Sb at 2.87 Å, 1 Ce at 2.96 Å and 3 Tl (1 at 3.23 and 2 at 3.28 Å)", "Se2": "2 Sb at 2.90 and 2.91 Å, 1 Ce at 2.98 Å and 3 Tl (1 at 3.24, 1 at 3.28 and 1 at 3.29 Å)"}, "lowest_mixture_of_other_formulas": [{"formula": "TlSbSe2", "space_group": "P2_1/m", "share_of_atoms": 0.667, "formation_energy_eV_per_atom": -0.389, "structure_is_from": "the Materials Project"}, {"formula": "TlCeSe2", "space_group": "R-3m", "share_of_atoms": 0.333, "formation_energy_eV_per_atom": -1.577, "structure_is_by_analogy": true}], "energy_above_that_mixture_meV_per_atom": 8}, "structure": {"cell": {"a": 7.329, "b": 12.662, "c": 7.928, "beta": 107.86}, "sites": [["Tl", "2a", 0, 0, 0], ["Tl", "4g", 0, 0.3366, 0], ["Ce", "2d", 0, 0.5, 0.5], ["Sb", "4h", 0, 0.1663, 0.5], ["Se", "4i", 0.2266, 0, 0.7087], ["Se", "8j", 0.2428, 0.3292, 0.714]], "relaxed_in": "r²SCAN+rVV10", "before_relaxation": {"source": "a calculated one from the Alexandria database", "space_group": "C2/m", "cell": {"a": 7.39, "b": 12.801, "c": 8.061, "beta": 107.85}, "sites": [["Tl", "2a", 0, 0, 0], ["Tl", "4g", 0, 0.3347, 0], ["Ce", "2d", 0, 0.5, 0.5], ["Sb", "4h", 0, 0.1663, 0.5], ["Se", "4i", 0.2296, 0, 0.7065], ["Se", "8j", 0.2393, 0.3306, 0.709]]}}, "notes_on_the_results": {"notes": ["Another state ties with parallel spins, which are shown by convention.", "Through its 6 Se, each Tl shares edges with 6 Tl, 2 Ce and 4 Sb, and corners with 2 Ce and 4 Sb. Through its 6 Se, Ce shares edges with 6 Tl and 6 Sb, and corners with 6 Tl. Through its 6 Se, Sb shares edges with 6 Tl, 3 Ce and 3 Sb, and corners with 6 Tl.", "The magnetic order is undecided, since the lowest states are too close to rank with confidence. The spins lie 7.3 Å or more apart and hardly couple, so they would be paramagnetic at all but the lowest temperatures.", "The band gap runs from the top of the valence bands at the zone-boundary point k = (0, 1, 0.5) in the majority spin to the bottom of the conduction bands at the zone-boundary point k = (0, 1, 0) in the other. The least direct gap within one spin lies at the zone-boundary point k = (0, 1, 0). Here k is in the reciprocal axes of the conventional cell."]}, "run_times": {"relaxation_and_ground_state": ["The learned potential PET-MAD, first guess at the structure, which DFT may not use (12 atoms): 9 s on 4 vCPUs (AMD EPYC).", "Our DFT code, r²SCAN+rVV10 single point (12 atoms, 3×3×3 k-mesh, spin-polarised): 3.6 min on 4 vCPUs (Intel Xeon).", "Our DFT code, r²SCAN+rVV10 single point, 6 runs (spin-polarised): from 25 s (12 atoms, 4×4×4 k-mesh, light settings) to 3.0 min (12 atoms, 192 k-points) on 16 vCPUs, summing to 6.2 min.", "Our DFT code, r²SCAN+rVV10 relaxation, 4 runs (spin-polarised): from 1.8 min (12 atoms, 120 k-points, 2 steps) to 5.8 min (24 atoms, 60 k-points, 2 steps) on 16 vCPUs (Intel Xeon), summing to 17 min.", "Our DFT code, r²SCAN+rVV10 single point (12 atoms, 63 k-points, light settings): 23 s on 4 vCPUs (Intel Xeon).", "Our DFT code, r²SCAN+rVV10 single point, 2 runs (24 atoms, 32 k-points, spin-polarised, light settings): 28 to 29 s each on 16 vCPUs (Intel Xeon).", "Our DFT code, r²SCAN+rVV10 single point with band energies, 3 runs (12 atoms, spin-polarised): from 51 s (120 k-points, bands at 42 k-points) to 1.8 min (120 k-points, bands at 137 k-points) on 16 vCPUs (Intel Xeon), summing to 3.8 min.", "Our DFT code, r²SCAN+rVV10+SOC single point with band energies, 2 runs (12 atoms, 32 k-points): 8.7 min (bands at 12 k-points) and 14 min (with a search for the band edges over many further k-points) on 16 vCPUs (Intel Xeon).", "Together these used 14 vCPU-hours."]}}